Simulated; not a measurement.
{"material": "rutile TiO₂ with 1 Gd for Ti and 1 Ta for Ti in 16 formula units, in the lowest arrangement found, stress-free", "wanted": "its permittivity, soft modes and gap, as a capacitor's dielectric", "series": ["rutile TiO₂ with 1 M for Ti and 1 Ta for Ti in 16 formula units, in the lowest arrangement found, stress-free: M changes", "rutile TiO₂ with n times 1 Gd for Ti and 1 Ta for Ti, in the lowest arrangement found, stress-free: the share changes", "rutile TiO₂ with 1 Gd for Ti in 16 formula units, made neutral, in the lowest arrangement found, stress-free: what makes it neutral changes", "rutile TiO₂ with 1 Gd for Ti and 1 M for Ti in 16 formula units, in the lowest arrangement found, stress-free: M changes"], "method": "Plane-wave PAW DFT in VASP 6.6.1 (a patched build, r10 and r13), at 0 K and without spin, in a neutral periodic cell, Ti₁₄GdTaO₃₂. It has a cutoff of 600 eV, mostly the GW potentials, a correction for Pulay stress, and 8 k-points, moved a quarter of a step off Γ. The 4f shell of Gd is held in the core. The learned potential PET-MAD relaxed all 6 distinct arrangements of the added and missing atoms. It then searched for distortions from 190 shaken starts, and PBEsol relaxed its lowest 6 minima and went on from the lowest. The arrangements had two searches, of which the second and longer favoured symmetric ones, and replaced the first only if PBEsol put it 3 meV per formula unit lower. Each functional relaxed the atoms and the lattice itself, and went on downhill wherever a vibration at Γ was unstable, alone or with a strain, whose stiffness was taken from the learned potential. So only distortions with this cell's period were tried. Force constants are by central differences: along all 141 directions in PBEsol, and along the soft and polar ones (23 in r²SCAN+rVV10 and 31 in the LDA) in the others, with PBEsol's between the rest. Optical permittivities and Born charges are by perturbation theory, which VASP doesn't have for meta-GGAs. So each permittivity that is labelled r²SCAN+rVV10 has that functional's structure and forces, but PBEsol's optical part and Born charges on that structure. For fields of 1 MV/cm, the atoms are relaxed at fixed strain under the field's forces on their zero-field Born charges, with the symmetry that the field leaves. Gaps are on a finer mesh through Γ. A hybrid's is for the r²SCAN+rVV10 structure, as PBEsol's gap there plus the hybrid's change from it on a coarse mesh. The dielectric-dependent hybrid is PBE0 with its share of exact exchange set to 1 over PBEsol's mean optical permittivity there.", "definitions": "Permittivities are relative and at fixed strain, for one domain with classical ions at 0 K, and have no part from moving walls, hopping defects or carriers. a, b and c are the conventional axes of the ideal rutile structure, as this cell deforms them. Where it shears them, values along a, b and c are along the three perpendicular directions that lie nearest to them. A mean is a third of the trace. A numerical range is for every force constant being 0.1 eV/Å² stiffer or softer, and a permittivity is given as over a value where a direction that carries a dipole is too flat to resolve. The permittivity between two fields is the change in electric displacement over the change in field, each applied to the relaxed cell. An axis's soft mode is the lowest transverse vibration that gives at least a tenth of the ions' permittivity along it, or else the one that gives most. Where several give about a tenth, a slight change in the forces can change which that is. A negative frequency is an imaginary one. A polar distortion is one that allows a polarisation which the ions on their ideal sites wouldn't, and may be only a dopant's off-centring. Shifts are from the nearest ideal sites, less the anions' mean shift. Their polarisation has no part from the electrons, and includes that of the atoms that move around a dopant or vacancy, which isn't ferroelectricity. Space groups hold within 0.012 Å, and coordinations are Hoppe's effective ones. A cell's framework is the bonds of the cations on Ti's sites, up to 1.3 times each one's mean length. The cell counts as its phase while it keeps most of the ideal framework's bonds, gains few others, and keeps roughly its shape, so it may be tilted, distorted, or rebuilt around a dopant.", "known_errors": ["Against measurements, where the first method is judged by marks that were set beforehand. In these checks alone, a cell with any polar distortion counts as having a 1/ε of 0, since none of the measured crystals is ferroelectric.", "1/ε of rutile, anatase, SnO₂ and GeO₂ at room temperature, in r²SCAN+rVV10, PBEsol and the LDA: 7 values are off by a mean 27%, 31% and 21%, or with signs −23%, −31% and −19% (mark 20%). That misses.", "1/ε of rutile, titanates and BaZrO₃ under 50 K, in r²SCAN+rVV10, PBEsol and the LDA: 6 values are off by a mean 32%, 49% and 31%, or with signs −27%, −49% and −2.7% (mark 20%). That misses.", "1/ε between undoped oxides or their axes, in r²SCAN+rVV10, PBEsol and the LDA: 20 changes are off by 23%, 24% and 26% of their mean size (mark 50%); the sign is right in 20, 20 and 20 of 20 (mark 80%). That passes. Scored again afterwards, with each polar cell's own permittivity: 20 changes are off by 24%, 26% and 26% of their mean size; the sign is right in 20, 19 and 20 of 20.", "1/ε with doping or alloying, in rutile, perovskites and MgO, where Al in rutile has only a sign, in r²SCAN+rVV10, PBEsol and the LDA: 7 changes are off by 132%, 122% and 136% of their mean size (mark 50%); the sign is right in 8, 5 and 7 of 10 (mark 80%). That misses. Scored again afterwards, with each polar cell's own permittivity: 7 changes are off by 62%, 72% and 63% of their mean size; the sign is right in 8, 6 and 7 of 10.", "SrTiO₃'s permittivity between ±1 MV/cm at room temperature, from a fit that is probably extrapolated, and which of two directions in rutile a field lowers more, in r²SCAN+rVV10, PBEsol and the LDA: 1 value is off by 39%, 54% and 17%, or with signs 39%, 54% and 17% (mark 30%); the sign is right in 1, 1 and 1 of 1 (mark 100%). That misses.", "Undoped oxides' soft modes at room temperature, in r²SCAN+rVV10, PBEsol and the LDA: 11 values are off by a mean 17%, 27% and 15%, or with signs −14%, −27% and −9% (mark 15%). That misses.", "Undoped oxides' lattice constants at room temperature, in r²SCAN+rVV10, PBEsol and the LDA: 12 values are off by a mean 0.2%, 0.3% and 1.2%, or with signs −0.2%, −0.3% and −1.2% (mark 0.5%). That passes.", "Undoped oxides' optical permittivity, which for the first method is PBEsol's on its structure, in r²SCAN+rVV10, PBEsol and the LDA: 7 values are off by a mean 15%, 16% and 15%, or with signs 15%, 16% and 15% (mark 10%). That misses.", "Undoped oxides' gaps, mostly optical ones, in HSE06, the dielectric-dependent hybrid, r²SCAN+rVV10, PBEsol and the LDA: 18 values are off by a mean 8%, 6%, 29%, 42% and 40%, or with signs −2.6%, 3.0%, −29%, −42% and −40% (mark 10%); 11 changes are off by 38%, 20%, 38%, 48% and 43% of their mean size (mark 50%); the sign is right in 10, 11, 10, 9 and 10 of 11 (mark 80%). That passes.", "Undoped rutile TiO₂ is much too soft here. Its permittivity in r²SCAN+rVV10 is about 270 along a and 440 along c, against a measured 90 and 167 at room temperature, and 115 and 251 at 4 K (Samara and Peercy). So it probably turns polar too readily with strain or dopants. In PBEsol even the stress-free crystal distorts, by its vibration at (½, ½, ¼), which the real one doesn't.", "A ferroelectric cell's permittivity is that of one frozen domain. So a dopant or strain that makes it more polar can lower it here, and yet raise it at room temperature, by bringing the Curie point nearer. No such permittivity has a check against measurements.", "A finer k-mesh moved a soft mode's force constant by up to 0.1 eV/Å² in rutile, anatase and SrTiO₃, which is about 3% of a permittivity of 100, and 30% of one of 1,000. Equivalent axes can differ by as much. Four cases were repeated whole on finer meshes, which moved their gaps by under 1%.", "In the first 63 repeats in Quantum ESPRESSO, with other potentials, PBEsol's 1/ε differed by a median 3%. Soft crystals differed more: KTaO₃'s permittivity was about 330 here and 2,500 there, and BaO's 109 and 75.", "A doped cell is one arrangement, and not an average over them. So the arrangement, and the cell's shape, can decide the sign of a change, and of a trend with the share.", "The learned potential slightly favours polar forms. Of the first 135 cells that were searched again from another seed, two ended lower, by 1 and 4 meV per formula unit. "], "doubts": ["Some of these results are doubtful; see the notes after them."], "static_permittivity_along_a_b_c": {"PBEsol": [233, 233, 200], "LDA": [294, 294, 1100]}, "mean_static_permittivity": {"PBEsol": 222, "LDA": 560}, "principal_static_permittivities": {"PBEsol": [152, 206, 307], "LDA": [169, 415, 1110]}, "optical_permittivity_along_a_b_c": {"PBEsol": [6.88, 6.88, 7.9], "LDA": [7.06, 7.06, 8.26]}, "along b (the most polarisable axis in PBEsol)": {"static_permittivity's_numerical_range": {"PBEsol": [207, 276], "LDA": [243, 416]}, "permittivity_between_fields_of_±1_MV_per_cm": {"PBEsol": 261, "LDA": 177}, "polarisation_gained_in_each_field_uC_per_cm2": {"PBEsol": [25.07, 20.98], "LDA": [15.84, 15.38]}, "energy_stored_in_each_field_J_per_cm3": {"PBEsol": [12.43, 10.52], "LDA": [6.67, 6.54]}}, "soft_mode_along_a_b_c_per_cm": {"PBEsol": [39, 39, 64], "LDA": [35, 35, 40]}, "its_share_of_the_ions'_permittivity": {"PBEsol": [0.11, 0.11, 0.28], "LDA": [0.34, 0.34, 0.86]}, "the_cell's_lowest_and_highest_optical_vibration_per_cm": {"PBEsol": [39, 820]}, "gap_eV": {"PBEsol": 1.9, "LDA": 1.8, "HSE06": 3.39, "dielectric-dependent hybrid": 3.08}, "dielectric-dependent_hybrid's_share_of_exact_exchange": 0.136, "space_group": {"r²SCAN+rVV10": "Cm, whose arrangement is itself polar", "PBEsol": "Cm, whose arrangement is itself polar", "LDA": "Cm, whose arrangement is itself polar"}, "a_b_c_A": {"PBEsol": [4.629, 4.629, 2.994], "LDA": [4.584, 4.584, 2.969]}, "angles_deg": {"PBEsol": [90.0, 90.0, 90.5], "LDA": [90.0, 90.0, 90.4]}, "volume_per_formula_unit_A3": {"PBEsol": 32.08, "LDA": 31.19}, "mean_polar_shift_of_Ti_along_a_b_c_A": {"PBEsol": [-0.007, -0.007, 0.072], "LDA": [-0.003, -0.003, 0.018]}, "polarisation_of_the_ions'_shifts_by_formal_charges_uC_per_cm2": {"PBEsol": 14.3, "LDA": 6.6}, "changes": {"from": "rutile TiO₂, stress-free", "1000 over the mean static permittivity": {"PBEsol": 2.4, "LDA": -2.3, "methods_agree_on_the_sign": "no"}, "the permittivity between fields of ±1 MV/cm along the most polarisable axis": {"PBEsol": -154.0, "LDA": -95.0, "methods_agree_on_the_sign": "yes"}, "the gap, in eV": {"PBEsol": 0.03, "LDA": -0.04, "HSE06": -0.01, "dielectric-dependent hybrid": 0.08, "methods_agree_on_the_sign": "no"}}, "notes_on_the_results": {"doubts": ["In r²SCAN+rVV10 and the LDA a vibration that carries a dipole is so soft that the static permittivity along b (the most polarisable axis in PBEsol) is uncertain by more than 20%.", "The functionals differ more than twofold on the polarisation of its ions' shifts, so their static permittivities are for different states.", "In r²SCAN+rVV10, PBEsol and the LDA the cell is polar, so its permittivity may be a frozen ferroelectric's, and far from that at room temperature."]}, "run_times": ["a search with the learned potential PET-MAD, 3 runs (48 atoms): 189 to 246 s each on 16 vCPUs (AMD EPYC, Intel Xeon).", "a search with the learned potential PET-MAD, 3 runs (48 atoms): 285 to 500 s each on 32 vCPUs (AMD EPYC, Intel Xeon).", "PBEsol relaxation in VASP, 25 runs (48 atoms): 160 to 1,341 s each on 32 vCPUs (AMD EPYC, Intel Xeon).", "PBEsol forces on displaced atoms in VASP, 25 runs (48 atoms): 1,422 to 3,159 s each on 32 vCPUs (AMD EPYC, Intel Xeon).", "r²SCAN+rVV10 relaxation in VASP, 6 runs (48 atoms): 537 to 1,762 s each on 32 vCPUs (AMD EPYC, Intel Xeon).", "PBEsol permittivity and Born charges by perturbation theory in VASP, 3 runs (48 atoms): 1,733 to 4,105 s each on 32 vCPUs (AMD EPYC, Intel Xeon).", "r²SCAN+rVV10 forces on displaced atoms in VASP, 15 runs (48 atoms): 1,280 to 3,690 s each on 32 vCPUs (AMD EPYC, Intel Xeon).", "LDA relaxation in VASP, 6 runs (48 atoms): 178 to 1,291 s each on 32 vCPUs (AMD EPYC, Intel Xeon).", "LDA forces on displaced atoms in VASP, 12 runs (48 atoms): 201 to 1,785 s each on 32 vCPUs (AMD EPYC, Intel Xeon).", "r²SCAN+rVV10 relaxation under constant forces in VASP, 8 runs (48 atoms): 1,238 to 3,244 s each on 32 vCPUs (AMD EPYC, Intel Xeon).", "r²SCAN+rVV10 levels on a fine mesh in VASP (48 atoms): 2,263 s on 32 vCPUs (Intel Xeon).", "PBEsol relaxation under constant forces in VASP, 4 runs (48 atoms): 656 to 1,339 s each on 32 vCPUs (AMD EPYC, Intel Xeon).", "PBEsol levels on a fine mesh in VASP, 4 runs (48 atoms): 629 to 1,584 s each on 32 vCPUs (AMD EPYC, Intel Xeon).", "LDA permittivity and Born charges by perturbation theory in VASP (48 atoms): 2,543 s on 32 vCPUs (AMD EPYC).", "LDA relaxation under constant forces in VASP, 4 runs (48 atoms): 405 to 1,320 s each on 32 vCPUs (AMD EPYC).", "LDA levels on a fine mesh in VASP (48 atoms): 1,078 s on 32 vCPUs (AMD EPYC).", "HSE06 single point in VASP, 3 runs (48 atoms): 3,437 to 5,551 s each on 32 vCPUs (AMD EPYC, Intel Xeon).", "dielectric-dependent hybrid single point in VASP (48 atoms): 3,496 s on 32 vCPUs (Intel Xeon)."]}